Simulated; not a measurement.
{"formula": "Zn4Se3S", "space_group": "P-43m", "property": "point defect", "of": {"defect": "Al on Zn's site"}, "method": {"name": "r²SCAN supercell at one k-point, searched from several starting structures in PBEsol, corrected for its size, and set against HSE06's band edges, with the energies of the states that are stable or nearly so from a larger supercell of 96 atoms", "program": "VASP 6.6.1, with our DFT code for the band edges and the permittivity, and pydefect 0.10.1 for the correction", "known_error": "Twenty donors' levels were 0.15 eV from measured ones on average, but the seven deeper than 0.1 eV were 0.4 off and the worst 1.4; formation energies were 0.5 eV off for Schottky and Frenkel pairs, nearly all in halides, and a like calculation of neutral oxygen vacancies was 0.8 eV off; those tests had no larger supercell."}, "notes": ["Charges from +1 to −1 were calculated, in a supercell of 48 atoms whose images lie 9.7 Å apart. There, at one mean-value k-point, away from Γ, VASP relaxed ten defect structures with PBEsol, and then, with r²SCAN, the best at each charge that the defect held. A relaxation stops, often at its first step in the second functional, once it is predicted to gain under 4 meV more in the first or 8 meV in the second, and that gain is counted. One that runs out of steps may have up to 50 meV left. The size correction (after Kumagai and Oba) uses a static permittivity of 9.3.", "A DX centre isn't ruled out, since the search has missed that deep state of charge −1 in other such donors. Only the nearest neighbours are listed, so longer bonds may be left out. HSE06 often makes so wide a gap too narrow, by a few tenths of an eV or, in the widest, by over 2 eV, so levels may lie further from one edge or both than is given, and one just inside the true gap may be missed. The edges' error also passes into the formation energies of charged states, and of those with a shallow or localised carrier.", "The remaining notes are on the crystal's structure and ground state.", "The gap in r²SCAN is typically 20 to 30% too narrow, by our tests."], "caution": "Some of these results are doubtful; see the notes after them.", "structure": {"cell": {"a": 5.597}, "sites": [["Zn", "4e", 0.2436, 0.2436, 0.2436], ["Se", "3c", 0, 0.5, 0.5], ["S", "1a", 0, 0, 0]], "relaxed_in": "r²SCAN", "starting_structure": "an ordered model of a disordered alloy, made by putting other elements into a structure from the Materials Project or the Crystallography Open Database and relaxing it with the learned potential PET-OMat"}, "values": {"host_band_gap_eV": 2.58, "stable_charges": [1, 0], "transition_levels": [{"charges": "+1/0", "above_valence_band_eV": 2.56, "below_conduction_band_eV": 0.02, "kind": "shallow donor"}], "formation_energy_with_fermi_level_at_valence_band_top_eV": {"+1": -1.44, "0": 1.11}, "formation_energy_with_fermi_level_in_mid_gap_eV": -0.15, "growth_for_these_energies": {"favours_the_defect": "most", "chemical_potentials_from_elements_at_0_K_eV": {"Al": -0.28, "Zn": 0.0}, "in_equilibrium_with": ["the phases into which the crystal would decompose, in its place", "elemental Zn", "solid ZnSe from the Materials Project", "solid ZnAl₂S₄ from the Materials Project"]}}, "ground_state": {"method": "r²SCAN", "program": "our DFT code", "energy_above_hull_meV_per_atom": 7, "magnetic_order": "none"}, "notes_on_the_results": {"notes": ["Aligned by the mean electrostatic potential, HSE06's valence-band top lies 0.36 eV below r²SCAN's, and its conduction-band bottom 0.21 eV above r²SCAN's, whose gap is 2.01 eV with the supercell's settings. Unless it is said below, a deep level stays put while those edges move, so its depth changes by that edge's shift.", "With r²SCAN, VASP also relaxed the states that are stable or nearly so in a larger supercell, of 96 atoms whose images lie 13.7 Å apart, and corrected them likewise. That changed their energies by −0.01 eV at +1. The results include those changes, while the structures and any other state's energy are the first cell's. Counting from the valence-band top, the first cell alone gave (+1/0) shallow, about 0.024 eV from the conduction-band bottom by a hydrogen-like model.", "The level (+1/0) is shallow: no deeper state of its electron was found by a search that began in PBEsol, and a hydrogen-like model with a calculated band mass of 0.15 free-electron masses binds it by roughly 0.024 eV.", "At a charge of +1, it has 1 S at 2.29 Å and 3 Se at 2.39 Å, where Zn had 1 S at 2.36 Å and 3 Se at 2.45 Å.", "These energies put the crystal 7 meV per atom above its competing phases of other formulas, which is within the functional's error, so it is taken as level with them, which narrows the chemical potentials' range or fixes them.", "With the Fermi level at the valence-band top, the formation energy is 4.56 eV at a charge of −1. By these runs that charge is never stable, and in a larger cell the defect may not keep it.", "With the Fermi level less than 1.44 eV above the valence-band top its energy is below zero, so it would form until it had pushed the Fermi level back."]}, "run_times": {"this_property": ["Our DFT code, r²SCAN single point (8 atoms, 54 k-points): 5 s on 4 vCPUs (AMD EPYC).", "Our DFT code, HSE06 single point (8 atoms, 54 k-points): 9 s on 16 vCPUs (AMD EPYC).", "Our DFT code, r²SCAN single point with band energies (8 atoms, 108 k-points, bands at 4 k-points): 7 s on 4 vCPUs (AMD EPYC).", "Our DFT code, r²SCAN DFPT Γ-point phonons, permittivity and Born charges with their ground state (8 atoms, 5×5×5 k-mesh, 5×5×5 k-mesh for the density and further k-points of its own for the field's response): 20 s on 16 vCPUs (AMD EPYC).", "pydefect, finite-size charge corrections, 11 runs: 2 to 3 s each on 4 vCPUs (AMD EPYC), summing to 23 s.", "Its runs, timed or not, include those on the perfect crystal, and any on an element, but not those behind its hull of competing phases."]}}